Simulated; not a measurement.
{"formula": "MgNb2Co3Bi3", "space_group": "Cc", "property": "spin–orbit splittings at the band edges", "method": {"name": "r²SCAN with spin–orbit coupling", "program": "dft", "known_error": "In our tests on 11 semiconductors with no atom heavier than tellurium, r²SCAN's split-off energies were typically 5% under the measured ones (in Carrier and Wei, arXiv:cond-mat/0403409), while its gaps are usually too narrow, and its spin splittings have had only one test against measurement (Sakano et al., arXiv:1205.3005)."}, "notes": ["The bands, and so the gap, were made self-consistent with spin–orbit coupling, with no atom moved.", "Coordinates of k are in the reciprocal axes of the conventional cell.", "The remaining notes are on the crystal's structure and ground state.", "r²SCAN puts the magnetic metals Cr, Fe and Co too low in energy beside many of their compounds, so one that has been made can seem unstable, most of all where that element is among its competing phases."], "caution": "The crystal's structure or ground state is in some doubt; see the notes after the results.", "values": {"r²SCAN_gap_without_the_coupling_eV": 1.02, "r²SCAN_gap_with_the_coupling_eV": 1.0, "valence_top_at": "near k = (0.6, 0.06, −0.06)", "conduction_bottom_at": "near k = (0.33, 1, −0.29)", "valence_spin_splitting_meV": 11, "conduction_spin_splitting_meV": 10}, "structure": {"cell": {"a": 7.438, "b": 12.885, "c": 7.434, "beta": 109.5}, "sites": [["Mg", "4a", 0, 0.0861, 0], ["Nb", "4a", 0.0004, 0.2514, 0.4909], ["Nb", "4a", 0.4909, 0.0837, 0.4914], ["Co", "4a", 0.1018, 0.4162, 0.3603], ["Co", "4a", 0.1279, 0.2602, 0.8598], ["Co", "4a", 0.138, 0.0952, 0.385], ["Bi", "4a", 0.2348, 0.0811, 0.75], ["Bi", "4a", 0.2504, 0.254, 0.2387], ["Bi", "4a", 0.2559, 0.4223, 0.7422]], "relaxed_in": "r²SCAN", "starting_structure": "a calculated one from the Open Quantum Materials Database"}, "ground_state": {"method": "r²SCAN", "program": "dft", "energy_above_hull_meV_per_atom": 68, "magnetic_order": "none"}, "notes_on_the_results": {"notes": ["Without the coupling, neither edge is a threefold level that lies clear of the other bands, so no split-off energy is given.", "Spins at the valence edge: the band's two branches lie 11 meV apart. The edge is a valley away from the k-points at which time reversal makes them meet, so it has no linear coefficient. Of such points the band comes nearest to the edge at the zone-boundary point k = (0, 1, 0), 6.0 meV lower, near which its branches part by 2αk, with α of 0.10 eV Å along [2 0 −3] and next to nothing across it.", "Spins at the conduction edge: the band's two branches lie 10 meV apart, with their spins along [0 1 0]. The edge is a valley away from the k-points at which time reversal makes them meet, so it has no linear coefficient. Of such points the band comes nearest to the edge at the zone-boundary point k = (0, 1, 0), 31 meV higher, near which its branches part by 2αk, with α of 0.24 eV Å along [0 1 0], 0.16 roughly along [1 0 1], and next to nothing at right angles to both.", "The remaining notes are on the crystal's structure and ground state.", "Spin–orbit coupling narrows the gap in r²SCAN little, if at all. In our tests on such compounds of Pb, Bi or Po, that gap was typically 20 to 30% narrower than HSE06's, which may itself be too wide."]}, "run_times": {"this_property": ["r²SCAN+SOC single point with band energies (18 atoms, 3×3×3 k-mesh, with a search for the band edges over many further k-points): 3.8 min on 16 vCPUs (Intel Xeon)."]}}